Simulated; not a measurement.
{"formula": "LaAgSb2", "space_group": "P4/nmm", "property": "relaxed structure and ground state", "method": {"name": "r²SCANh", "program": "dft", "in_general": "The crystal is relaxed with density functional theory in a plane-wave PAW code, using r²SCANh, a hybrid of r²SCAN with a tenth of exact exchange, with spin. DFT starts from a learned potential's guess (PET-MAD or PET-OMat) where that lies near the starting structure, and from the starting structure too where the guess goes far. A few collinear magnetic orders are tried wherever a moment survives, and the relaxation keeps the starting symmetry unless such an order lowers it. All this is at 0 K, for perfectly ordered crystals, without zero-point energy, spin–orbit coupling, a Hubbard U or long-range dispersion forces. Here r²SCAN relaxes each crystal first and searches its magnetic orders. r²SCANh then relaxes it again on a coarser k-mesh, and its energy is corrected to the usual mesh by the change that r²SCAN shows between the two. That leaves an error of about 2 meV per atom in an insulator, and up to 20 in a metal. Where both functionals give a crystal no moments and a gap of over 0.15 eV, and r²SCAN shows that the coarser mesh displaces its structure, that is corrected in the same way."}, "notes": ["r²SCANh began from r²SCAN's result, and ran on a coarser k-mesh. Its energy is corrected to the usual mesh by the change that r²SCAN shows between the two, which in a metal leaves it uncertain by 5 to 20 meV per atom."], "structure": {"origin_choice": 2, "cell": {"a": 4.389, "c": 11.112}, "sites": [["La", "2c", 0.25, 0.25, 0.2614], ["Ag", "2a", 0.75, 0.25, 0], ["Sb", "2b", 0.75, 0.25, 0.5], ["Sb", "2c", 0.25, 0.25, 0.8324]], "relaxed_in": "r²SCANh", "starting_structure": "a calculated one from the Materials Project", "before_relaxation": {"space_group": "P4/nmm", "origin_choice": 2, "cell": {"a": 4.403, "c": 11.067}, "sites": [["La", "2c", 0.25, 0.25, 0.263], ["Ag", "2a", 0.75, 0.25, 0], ["Sb", "2b", 0.75, 0.25, 0.5], ["Sb", "2c", 0.25, 0.25, 0.8333]]}}, "values": {"volume_Å3_per_atom": 26.75, "density_g_per_cm3": 7.61, "formation_energy_eV_per_atom": -0.9, "band_gap_eV": 0.0, "magnetic_order": "none"}, "notes_on_the_results": {"notes": ["Relaxed LaAgSb₂: space group P4/nmm, 8 atoms in the primitive cell, 26.75 Å³ per atom, 7.61 g/cm³", "Neighbours: La has 8 Sb (4 at 3.27 and 4 at 3.44 Å) and 4 Ag at 3.64 Å. Ag has 4 Sb at 2.88 Å, 4 Ag at 3.10 Å and 4 La at 3.64 Å. Sb1 has 4 Sb at 3.10 Å and 4 La at 3.44 Å. Sb2 has 4 Ag at 2.88 Å and 4 La at 3.27 Å.", "Formation energy: −0.900 eV per atom, from double hcp La (space group P6_3/mmc), fcc Ag (space group Fm-3m) and rhombohedral Sb (space group R-3m).", "Magnetism: no moments. No lower state with moments came from a search in r²SCAN.", "r²SCAN had relaxed the crystal to 26.88 Å³ per atom.", "Band gap (r²SCANh): none, so it is a metal."]}, "run_times": {"this_calculation": ["r²SCAN single point, 7 runs (8 atoms): from 5 s (144 k-points, light settings) to 10 s (384 k-points) on 4 vCPUs (AMD EPYC), summing to 53 s.", "r²SCAN relaxation (8 atoms, 196 k-points, 5 steps): 13 s on 4 vCPUs (AMD EPYC).", "r²SCAN relaxation (8 atoms, 384 k-points, 5 steps): 8 s on 16 vCPUs (AMD EPYC).", "r²SCANh relaxation (8 atoms, 64 k-points, 4 steps): 5.0 min on 16 vCPUs (AMD EPYC).", "Together these used 87 vCPU-minutes."]}}